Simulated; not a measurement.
{"formula": "Cu2ZnSiSe2S2", "space_group": "C2", "property": "point defect", "of": {"defect": "S vacancy"}, "method": {"name": "r²SCAN supercell at one k-point, searched from several starting structures in PBEsol, corrected for its size, and set against HSE06's band edges", "program": "VASP 6.6.1, with our DFT code for the band edges and the permittivity, and pydefect 0.10.1 for the correction", "known_error": "Seven anion vacancies' levels were 0.6 eV from measured ones on average; formation energies were 0.5 eV off for Schottky and Frenkel pairs, nearly all in halides, and a like calculation of neutral oxygen vacancies was 0.8 eV off."}, "notes": ["Charges from +2 to −2 were calculated, in a supercell of 48 atoms whose images lie 10.1 Å apart. There, at one mean-value k-point, away from Γ, VASP relaxed 15 defect structures with PBEsol, and then, with r²SCAN, the best at each charge that the defect held. A relaxation stops, often at its first step in the second functional, once it is predicted to gain under 4 meV more in the first or 8 meV in the second, and that gain is counted. One that runs out of steps may have up to 50 meV left. The size correction (after Kumagai and Oba) uses a static permittivity of 9.2 to 10.2 by axis.", "Only the nearest neighbours are listed, so longer bonds may be left out.", "The remaining notes are on the crystal's structure and ground state.", "r²SCAN puts Cu's and Ag's filled d levels too high, so such a compound's gap is typically 0.6 to 1.1 eV too narrow, and can close."], "caution": "Some of these results are doubtful; see the notes after them.", "structure": {"cell": {"a": 12.006, "b": 5.363, "c": 5.373, "beta": 116.04}, "sites": [["Cu", "4c", 0.2502, 0, 0.2811], ["Zn", "2a", 0, 0.4911, 0], ["Si", "2b", 0, 0.0148, 0.5], ["Se", "4c", 0.1277, 0.7682, 0.8631], ["S", "4c", 0.1204, 0.2381, 0.3859]], "relaxed_in": "r²SCAN", "starting_structure": "a calculated one from the Open Quantum Materials Database"}, "values": {"host_band_gap_eV": 2.06, "stable_charges": [0, -1, -2], "further_charges_may_be_stable": true, "transition_levels": [{"charges": "0/-1", "above_valence_band_eV": 1.37, "below_conduction_band_eV": 0.69}, {"charges": "-1/-2", "above_valence_band_eV": 1.83, "below_conduction_band_eV": 0.22}], "formation_energy_with_fermi_level_at_valence_band_top_eV": {"0": 1.92, "-1": 3.29, "-2": 5.12}, "formation_energy_with_fermi_level_in_mid_gap_eV": 1.92, "growth_for_these_energies": {"favours_the_defect": "most", "chemical_potentials_from_elements_at_0_K_eV": {"S": -1.0}, "in_equilibrium_with": ["the phases into which the crystal would decompose, in its place", "solid Cu₄Si from our own calculations", "solid ZnSe from the Materials Project", "solid Cu₃SiSe₄ from OQMD", "solid Cu₂ZnSiS₄ from the Materials Project", "solid SiSe₂ (structure by analogy)"]}, "unpaired_electrons": {"0": 0, "-1": 1, "-2": 0}, "capture_of_a_carrier": {"charge_before": -1, "captures": "hole", "zero_phonon_line_eV": 1.37, "relaxation_energy_eV": 0.21, "mean_phonon_energy_meV": 25, "huang_rhys_factor": 8.6, "classical_barrier_to_nonradiative_capture_eV": 1.56, "emission_peak_if_radiative_eV": 1.16, "emission_width_at_300_K_eV": 0.26}}, "ground_state": {"method": "r²SCAN", "program": "our DFT code", "energy_above_hull_meV_per_atom": 10, "magnetic_order": "none"}, "notes_on_the_results": {"notes": ["Aligned by the mean electrostatic potential, HSE06's valence-band top lies 0.66 eV below r²SCAN's, and its conduction-band bottom 0.15 eV above r²SCAN's, whose gap is 1.25 eV with the supercell's settings. Unless it is said below, a deep level stays put while those edges move, so its depth changes by that edge's shift.", "At a charge of +2, its nearest Si (at first 2.16 Å away) moves about 0.4 Å outwards, its 2 nearest Cu (at first 2.27 Å away) move about 0.6 Å outwards, and its nearest Zn (at first 2.37 Å away) moves about 0.75 Å outwards. At a charge of 0, one Cu atom nearby moves 1.0 Å towards the site, and then has 1 Cu at 2.42 Å, 2 Se at 2.54 to 2.66 Å, 1 Si at 2.56 Å and 1 Zn at 2.63 Å, while one other Cu atom moves 0.8 Å towards the site. At a charge of −1, with one unpaired electron and 62% of the atoms' spin on one Zn, two Cu, one Si and one Se, one Cu atom nearby moves 1.2 Å towards the site, and then has 1 Cu at 2.36 Å, 2 Se at 2.48 to 2.79 Å, 1 Zn at 2.49 Å and 1 Si at 2.57 Å, while one other Cu atom moves 1.1 Å towards the site. At a charge of −2, one Cu atom nearby moves 1.3 Å towards the site, and then has 1 Cu at 2.31 Å, 1 Zn at 2.39 Å, 1 Se at 2.45 Å and 1 Si at 2.50 Å, while one other Cu atom moves 1.3 Å towards the site.", "These energies put the crystal 10 meV per atom above its competing phases of other formulas, which is within the functional's error, so it is taken as level with them, which narrows the chemical potentials' range or fixes them.", "At a charge of −1 the defect can capture a hole from the valence-band top, which frees 1.37 eV. The atoms then move, by 4.1 amu^½ Å in mass-weighted distance, and give 0.21 eV to phonons, so the emission peaks at 1.16 eV. Of that relaxation, 0.05 eV is the correction for the cell's size, mostly for the ions' polarisation beyond it. The motion and its forces are only those within the cell. By the forces that set off that motion, the phonons' mean energy is 25 meV, and so the Huang–Rhys factor is 8.6. That makes the band 0.17 eV wide at half its height in the cold, and 0.26 eV at 300 K. The two states' parabolas cross 1.6 eV up, which is the classical barrier to capture without light. Any error in HSE06's gap passes into these energies. Stiff modes rule the phonons' mean energy, so the Huang–Rhys factor is a lower bound. In our tests in GaN, this method's emission peaks were 0.15 to 0.9 eV too low.", "That near the conduction-band bottom, and at so high a charge, (−1/−2) may not lie in the gap at all, given the error of the correction for the cell's size. Not every starting structure settled in the search for a distortion that traps an electron at a charge of +2, so a lower state at a charge of +1 may have been missed.", "These further numbers aren't settled. With a calculated band mass of 0.2 free-electron masses, a hydrogen-like model would bind the electron at a charge of +1 by roughly 0.11 eV.", "The energy at a charge of +2 turns on whether one of its orbitals shifts with a band edge from r²SCAN to HSE06, so neither that nor its levels are settled. Whether a charge more positive than 0 is stable isn't known, since that turns on an energy that this method can't give.", "These numbers aren't settled, and are only for information. With the Fermi level at the valence-band top, the formation energy came out at 1.65 eV at a charge of +2. Counted from the valence-band top, the runs put the level (+2/0) at 0.13 eV."]}, "run_times": {"this_property": ["Our DFT code, r²SCAN single point (8 atoms, 60 k-points): 18 s on 4 vCPUs (AMD EPYC 7R13).", "Our DFT code, HSE06 single point with band energies (8 atoms, 5×5×5 k-mesh, bands at 2 k-points): 68 s on 16 vCPUs (AMD EPYC).", "Our DFT code, r²SCAN single point with band energies (8 atoms, 128 k-points, bands at 4 k-points): 18 s on 4 vCPUs (Intel Xeon 6975P-C).", "Our DFT code, r²SCAN DFPT Γ-point phonons, permittivity and Born charges with their ground state (8 atoms, 128 k-points, further k-points of its own for the field's response): 6 s on one H100 GPU.", "pydefect, finite-size charge corrections, 15 runs: 2 to 3 s each on 4 vCPUs, summing to 33 s.", "Its runs, timed or not, include those on the perfect crystal, and any on an element, but not those behind its hull of competing phases."]}}